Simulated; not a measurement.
{"formula": "RuZn2", "space_group": "I4_1/amd", "property": "Bader charges", "method": {"name": "r²SCAN, with Bader's analysis of the density", "program": "our DFT code", "known_error": "In our tests on over 100 crystals, our DFT code's and VASP's mean charges of an element differed by 0.01 e in the median, and by about 0.3 e at most, in perchlorates, where our DFT code's match a calculation with all the electrons."}, "notes": ["A Bader charge is not an oxidation state: in a salt it's usually smaller, and in an alloy it also counts how the atoms share the space.", "Our own script averages the atoms' charges, and gives any maximum of the density on a bond between two like atoms of a non-metal or metalloid to those atoms.", "Electrons between the atoms, as in an electride, count as an atom's unless the density has a maximum there.", "The remaining notes are on the crystal's structure and ground state.", "r²SCAN can give a metal moments that are too large, or that the real one lacks, and can choose the wrong order."], "caution": "The crystal's structure or ground state is in some doubt; see the notes after the results.", "values": {"mean_charges_e": {"Ru": -0.4, "Zn": 0.2}, "mean_basin_volumes_Å3": {"Ru": 17.0, "Zn": 12.0}}, "structure": {"origin_choice": 2, "cell": {"a": 3.734, "c": 23.539}, "sites": [["Ru", "8e", 0, 0.25, 0.2984], ["Zn", "8e", 0, 0.25, 0.1249], ["Zn", "8e", 0, 0.25, 0.7871]], "relaxed_in": "r²SCAN", "starting_structure": "a calculated one from the Alexandria database"}, "ground_state": {"method": "r²SCAN", "program": "our DFT code", "energy_above_hull_meV_per_atom": 62, "magnetic_order": "ferromagnetic"}, "notes_on_the_results": {"notes": ["The remaining notes are on the crystal's structure and ground state.", "The ground state leaves out spin–orbit coupling, which is strong on Ru, and can change or remove the moments, and with them the order and any gap."]}, "run_times": {"this_property": ["Our DFT code, r²SCAN single point with Bader charges (12 atoms, 675 k-points, spin-polarised): 45 s on 16 vCPUs (Intel Xeon)."]}}